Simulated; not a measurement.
{"formula": "NiRhPt2", "space_group": "Cmmm", "property": "magnetic ground state among collinear orders", "method": {"name": "r²SCAN", "program": "dft", "known_error": "On metals of V to Ni other than oxides and halides in our tests, it told rightly whether a magnet has a net moment or is an antiferromagnet in 82 of 96, made strong magnets' net moments 14% too large on average, and gave moments to 13 of 22 that have no magnetic order. Its competing phases and elements may have used any of our builds. Put on one zero, their energies agreed within 0.13 meV per atom in nine of ten, but about one magnetic run in fifty ended in another state."}, "notes": ["The moments are spins alone, and a site's is that within a sphere whose radius is about 0.4 of its atom's shortest bond.", "The values with spin–orbit coupling rest on a further run, with no atom moved and the spins started along c. All the others leave it out.", "Moments that are too large can reverse the polarisation's sign, as they do in iron.", "In our tests r²SCAN made most magnetic metals' net moments too large, a few by over half. A weak moment can be several times too large, and even a large one may not be real."], "caution": "Some of these results are doubtful; see the notes after them.", "structure": {"cell": {"a": 5.393, "b": 7.64, "c": 2.71}, "sites": [["Ni", "2a", 0, 0, 0], ["Rh", "2b", 0.5, 0, 0], ["Pt", "4f", 0.25, 0.25, 0.5]], "relaxed_in": "r²SCAN", "starting_structure": "a calculated one from the Alexandria database"}, "values": {"magnetic_order": "ferromagnetic", "kind_of_order_is_decided_in_this_method": true, "net_moment_μB_per_formula_unit": 1.72, "magnetisation_T": 0.36, "site_moments_μB": {"Ni": 1.11, "Rh": 0.32, "Pt": 0.19}, "spin_polarisation_at_fermi_level_percent": -19, "with_spin_orbit": {"sizes_of_spin_moments_μB": {"Ni": 1.08, "Rh": 0.32, "Pt": 0.2}, "net_spin_moment_μB_per_formula_unit": 1.7}, "without_it_on_the_same_k_points": {"sizes_of_spin_moments_μB": {"Ni": 1.11, "Rh": 0.32, "Pt": 0.19}, "net_spin_moment_μB_per_formula_unit": 1.73}, "list_of_orders": [{"order": "parallel spins", "energy_meV_per_magnetic_atom": 0}, {"order": "spins opposed in none of the Ni–Ni pairs at 2.71 Å and 1/4 at 4.68 Å (0.4 μB on only half of the Rh)", "energy_meV_per_magnetic_atom": 41}, {"order": "spins opposed in none of the Ni–Ni pairs at 2.71 Å and half at 4.68 Å (no moment on Rh)", "energy_meV_per_magnetic_atom": 42}, {"order": "spins opposed in half of the Ni–Ni pairs at 2.71 Å and none at 4.68 Å", "energy_meV_per_magnetic_atom": 53}]}, "ground_state": {"method": "r²SCAN", "program": "dft", "energy_above_hull_meV_per_atom": 1}, "notes_on_the_results": {"notes": ["By their coarse meshes of k-points, the list's energies can be several meV off.", "The polarisation is averaged over about 0.1 eV, and is negative since it favours the minority spin.", "This is the lowest state found from 12 collinear starts. The list's distances and energies, per Ni, are from rougher runs with fewer k-points, on the structure relaxed from parallel spins. With the two compared states relaxed and with the full k-points, the best other state (spins opposed in none of the pairs at 2.71 Å and half at 4.68 Å) lies 38 meV per Ni higher. The list leaves out further states, from +65 up."]}}